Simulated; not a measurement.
{"formula": "Sr3Se2S", "space_group": "P-3m1", "property": "surface energy and band edges", "of": {"face": "(1 0 -1 1)", "termination": "half a plane of S, with Sr at 0.62 Å beneath it as cut"}, "method": {"name": "r²SCAN+rVV10 on a slab, with HSE06 for the band edges that are marked so", "program": "dft", "known_error": "In our tests on ten faces, ionisation energies were on average 0.4 eV off in HSE06 and 0.8 in r²SCAN, and up to 1.1 and 1.7 too low (MgO), and seven faces' affinities 0.3 and 0.4 eV off on average, and up to 0.9 and 1.2; the surface energy is untested."}, "notes": ["The band edges are the crystal's own, and leave out the face's states in the gap.", "The cut leaves half of one plane on each side, and a face that ends in a whole plane can have very different values.", "The cut breaks 8.1 Sr–Se (3.11 Å) and 6.1 Sr–S (3.04 Å) bonds per nm², for the two new faces together.", "The slab is bare and stoichiometric. A learned potential (PET-OMat) chose its cut and starting positions, from which r²SCAN+rVV10 relaxed it, with its middle held. A reconstruction may have been missed.", "The remaining notes are on the crystal's structure and ground state.", "The gap in r²SCAN+rVV10 is typically 20 to 30% too narrow, by our tests."], "structure": {"cell": {"a": 4.359, "c": 10.686}, "sites": [["Sr", "1a", 0, 0, 0], ["Sr", "2d", "1/3", "2/3", 0.3406], ["Se", "2d", "1/3", "2/3", 0.8297], ["S", "1b", 0, 0, 0.5]], "relaxed_in": "r²SCAN+rVV10", "starting_structure": "a calculated one from the Open Quantum Materials Database", "slab": {"atoms": 72, "thickness_A": 21.4, "surface_cell": {"a": 8.72, "b": 11.54, "gamma": 79.1}}}, "values": {"surface_energy_J_per_m2": 0.81, "ionisation_energy_eV": 5.11, "electron_affinity_eV": 2.5, "ionisation_energy_hse06_eV": 5.4, "electron_affinity_hse06_eV": 2.29, "gap_at_face_eV": 2.32, "filled_surface_states_above_valence_top_eV": 0.29, "tensile_surface_stress_averaged_over_directions_N_per_m": 0.0, "outer_atoms_move_out_from_slab_middle_A": {"S": -0.14}}, "ground_state": {"method": "r²SCAN+rVV10", "program": "dft", "energy_above_hull_meV_per_atom": 5, "magnetic_order": "none"}, "notes_on_the_results": {"notes": ["Another cut of this face gives 0.8 J/m²."]}, "run_times": {"this_property": ["The learned potential PET-OMat, first guess at the structure, which DFT may not use (6 atoms): 9 s on 4 vCPUs (AMD EPYC).", "The learned potential PET-OMat, screening and relaxations of candidate slabs, 3 runs (at most 128 atoms): from 34 s (1 face) to 96 s (14 faces) on 16 vCPUs (Intel Xeon), summing to 2.8 min.", "r²SCAN+rVV10 relaxation in a fixed cell, 10 runs (cell with vacuum): from 21 s (24 atoms, 8 k-points, 6 steps) to 60 s (72 atoms, 4 k-points, 4 steps) on 16 vCPUs (AMD EPYC), summing to 6.2 min.", "r²SCAN+rVV10 single point, 12 runs (cell with vacuum): from 12 s (24 atoms, 10 k-points) to 51 s (72 atoms, 6 k-points) on 16 vCPUs (AMD EPYC), summing to 4.9 min.", "r²SCAN+rVV10 single point, 6 runs: from 9 s (6 atoms, 80 k-points) to 22 s (24 atoms, 6 k-points, cell with vacuum) on 4 vCPUs (AMD EPYC), summing to 94 s.", "r²SCAN+rVV10 single point with band energies, 5 runs (cell with vacuum): from 37 s (36 atoms, 10 k-points, bands at 21 k-points) to 90 s (72 atoms, 6 k-points, bands at 17 k-points) on 16 vCPUs (AMD EPYC), summing to 5.0 min.", "r²SCAN+rVV10 single point with band energies, 2 runs (6 atoms, bands at 1 k-point): 5 s (50 k-points) and 6 s (81 k-points) on 4 vCPUs (AMD EPYC).", "HSE06 single point with band energies (6 atoms, 81 k-points, bands at 1 k-point): 8 s on 16 vCPUs (AMD EPYC).", "HSE06 single point, 5 runs (cell with vacuum): from 29 s (30 atoms, 3 k-points) to 2.1 min (48 atoms, 4 k-points) on 16 vCPUs, summing to 6.6 min.", "Together these used 7.0 vCPU-hours.", "These runs were for 5 cuts of its faces together."]}}